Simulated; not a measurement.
{"formula": "MnGa2S4", "space_group": "P-42m", "property": "lattice thermal conductivity", "of": {"temperature_K": 300}, "method": {"name": "the phonons' Boltzmann equation with three-phonon, four-phonon and isotope scattering but none by spins, and wave-like tunnelling between branches, on forces from r²SCAN", "program": "The DFT code, phono3py 4.13 and FourPhonon 1.3, with our own scripts for the force constants", "known_error": "In our test of r²SCAN near 300 K on 44 crystals that are bonded in three dimensions, it lay typically 13% above single crystals' measured values and 50% above polycrystals', and one in ten was off by a factor of 2. None of those was a metal or a magnet, or held hydrogen."}, "notes": ["The conductivity is a mean over directions, for the perfect lattice as it is at 0 K, whether or not that survives to this temperature.", "The force constants were fitted to the forces in 72 randomly displaced supercells, with Born charges found by perturbation theory with PBEsol+U, on the crystal as relaxed in that, with a U of 3.9 eV on Mn.", "The forces are those of the antiferromagnetic state that was calculated, at 0 K. Heat that the spins carry is left out, and so is their scattering of phonons. That scattering would lower the lattice's part, above all where the spins are disordered. In our test at 300 K, MnF₂, MnO and MnTe, and NiO and Fe₂O₃ with a U, came out at 0.7 to 1.4 times their measured conductivities, but Cr₂O₃ at 3.4 times.", "The strongest bonds set the cubic forces' share, which says little of a loosely held atom.", "The carriers' medians are weighted by the heat that each mode carries, and that of the free path needn't be the product of the other two. These medians follow whichever modes still carry the heat, so more scattering can raise them.", "Branches are counted from the lowest at each wavevector.", "The phonons' mesh has 1,859 wavevectors, and a listed mode's share of the heat is that of all its equivalent wavevectors together. The modes nearest Γ also stand for the longer waves that the mesh misses, so their shares, and those of the lowest frequencies, depend on the mesh.", "Tunnelling between branches is in the conductivity, and is left out of the shares of the heat and of the medians.", "The grains' walls are taken to scatter every phonon. The values by axis within one grain include tunnelling.", "The crystal is taken as perfectly ordered, and any mixing of its elements on one kind of site, as in a solid solution, would usually lower the conductivity, and greatly if their masses differ widely.", "The heat capacity and the diffusivity too are the vibrations' alone.", "Wavevectors q are in the reciprocal axes of the conventional cell.", "The remaining notes are on the crystal's structure and ground state.", "r²SCAN can choose the wrong magnetic order, or give one to a crystal that really has none."], "caution": "The crystal's structure or ground state is in some doubt; see the notes after the results.", "values": {"conductivity_W_per_m_K": 15, "conductivity_by_axis_W_per_m_K": {"a": 18, "b": 18, "c": 9.4}, "isotopically_pure_conductivity_W_per_m_K": 15, "conductivity_in_100_nm_grains_W_per_m_K": 7.2, "conductivity_by_axis_within_one_100_nm_grain_W_per_m_K": {"a": 8.9, "b": 8.9, "c": 3.8}, "frequency_below_which_heat_is_carried_in_100_nm_grains_cm-1": {"50%": 68, "90%": 122}, "percent_of_heat_by_the_lowest_three_branches_in_100_nm_grains": 74, "lattice_thermal_diffusivity_mm2_per_s": 8.9, "isochoric_heat_capacity_MJ_per_m3_K": 1.71, "heat_carriers": {"median_free_path_nm": 110, "median_speed_km_per_s": 2.6, "median_lifetime_ps": 38, "percent_of_heat_capacity_that_carries_half_the_heat": 1.5}, "frequency_below_which_heat_is_carried_cm-1": {"50%": 52, "90%": 103}, "percent_of_heat_by_frequency_cm-1": {"0 to 20": 8, "20 to 40": 25, "40 to 60": 26, "60 to 80": 20, "80 to 100": 9, "100 to 120": 6, "120 to 140": 2, "over 140": 3}, "percent_of_heat_by_branch": {"1": 29, "2": 27, "3": 29, "4": 5, "5": 2, "6": 2, "7 to 21": 6}, "modes_that_carry_the_most_heat": [{"branch": 3, "at": "q = (1/13, 0, 0)", "equivalent_wavevectors": 4, "frequency_cm-1": 23, "speed_km_per_s": 4.6, "lifetime_ps": 260, "percent_of_heat": 3.8}, {"branch": 3, "at": "q = (1/13, 0, 1/11)", "equivalent_wavevectors": 8, "frequency_cm-1": 34, "speed_km_per_s": 4.4, "lifetime_ps": 120, "percent_of_heat": 3.0}, {"branch": 1, "at": "q = (1/13, 0, 1/11)", "equivalent_wavevectors": 8, "frequency_cm-1": 17, "speed_km_per_s": 2.3, "lifetime_ps": 260, "percent_of_heat": 1.7}, {"branch": 1, "at": "q = (1/13, 0, 0)", "equivalent_wavevectors": 4, "frequency_cm-1": 13, "speed_km_per_s": 2.6, "lifetime_ps": 360, "percent_of_heat": 1.7}, {"branch": 3, "at": "q = (1/13, 1/13, 1/11)", "equivalent_wavevectors": 8, "frequency_cm-1": 47, "speed_km_per_s": 5.2, "lifetime_ps": 56, "percent_of_heat": 1.7}, {"branch": 3, "at": "q = (0, 0, 1/11)", "equivalent_wavevectors": 2, "frequency_cm-1": 24, "speed_km_per_s": 4.3, "lifetime_ps": 220, "percent_of_heat": 1.6}, {"branch": 2, "at": "q = (1/13, 0, 0)", "equivalent_wavevectors": 4, "frequency_cm-1": 19, "speed_km_per_s": 3.8, "lifetime_ps": 160, "percent_of_heat": 1.6}, {"branch": 2, "at": "q = (1/13, 0, 1/11)", "equivalent_wavevectors": 8, "frequency_cm-1": 25, "speed_km_per_s": 3.6, "lifetime_ps": 86, "percent_of_heat": 1.4}], "heat_capacity_weighted_anharmonic_linewidth_percent_of_frequency": 0.76, "cubic_forces_at_classical_thermal_displacements_percent_of_harmonic": 18, "four_phonon_percent_of_heat_carrying_phonons_scattering": 9, "tunnelling_percent_of_conductivity": 1}, "structure": {"cell": {"a": 5.189, "c": 5.627}, "sites": [["Mn", "1a", 0, 0, 0], ["Ga", "2f", 0.5, 0, 0.5], ["S", "4n", 0.2627, 0.2627, 0.2559]], "relaxed_in": "r²SCAN", "starting_structure": "a calculated one from the Alexandria database"}, "ground_state": {"method": "r²SCAN", "program": "dft", "energy_above_hull_meV_per_atom": 10, "magnetic_order": "antiferromagnetic"}, "notes_on_the_results": {"notes": ["The conductivity would be 10% higher without four-phonon scattering, and 2% lower in the relaxation-time approximation.", "Our own correction for the longest sound waves, which phono3py's mesh samples poorly, gives 9% of the conductivity.", "By the fitted force constants, the lowest optical mode at Γ is 98 cm⁻¹, moving the atoms mostly perpendicular to c, with 46% of its kinetic energy on Mn, 31% on Ga and 23% on S; and the lowest mode of the waves that double the cell, at A, is 52 cm⁻¹, moving the atoms mostly perpendicular to c, with 67% of its kinetic energy on Ga and 33% on S. A mode can be low because its atoms are heavy, so these shares needn't show which atom is held most loosely.", "A separate calculation of its harmonic spectrum, by frozen waves, found no imaginary mode at its own wavevectors.", "The remaining notes are on the crystal's structure and ground state.", "The crystal lies 10 meV per atom above another structure of this formula, one from the Materials Project in space group I-4.", "Without a U, the gap in r²SCAN of a compound with moments on an open d shell can be several times too narrow."]}, "run_times": {"this_property": ["Drawing of randomly displaced supercells: 1 s on 4 vCPUs (AMD EPYC).", "r²SCAN single point, 76 runs (spin-polarised): from 12 s (56 atoms, 6 k-points) to 95 s (70 atoms, 2×2×2 k-mesh) on 16 vCPUs, summing to 46 min.", "PBEsol+U single point, 2 runs (14 atoms, spin-polarised): 11 s (36 k-points) and 24 s (175 k-points) on 4 vCPUs (Intel Xeon).", "PBEsol+U relaxation (14 atoms, 36 k-points, spin-polarised, 6 steps): 25 s on 4 vCPUs (Intel Xeon).", "PBEsol+U single point with band energies (14 atoms, 175 k-points, bands at 39 k-points, spin-polarised): 15 s on 16 vCPUs (Intel Xeon).", "PBEsol+U single point with band energies (14 atoms, 175 k-points, bands at 7 k-points, spin-polarised): 24 s on 4 vCPUs (Intel Xeon).", "PBEsol+U DFPT permittivity and Born charges with their ground state (14 atoms, 48 k-points, further k-points of its own for the field's response, spin-polarised): 69 s on 16 vCPUs (Intel Xeon).", "phono3py and FourPhonon, phonon Boltzmann transport with three-phonon scattering and randomly sampled four-phonon processes, after a fit of force constants to given forces (7 atoms, 1,859 three-phonon q-points): 4.8 min on 16 vCPUs (AMD EPYC).", "Together these used 14 vCPU-hours."]}}